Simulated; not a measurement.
{"formula": "PdNb3S6", "space_group": "P6_322", "property": "magnetic moments under pressure", "method": {"name": "r²SCAN, from cells of slightly less and more volume with the shape and atoms relaxed, at 0 K", "program": "dft", "known_error": "In our tests of r²SCAN on three strongly magnetic metals, the net moment's fall with pressure was within 12% of the measured one in two of them, but three times too small in YFe₂, and in 29 crystals whose d ln m/d ln V was 1 or more, another meta-GGA found no magnetic order in half, and typically differed by a factor of two in the rest."}, "caution": "The crystal's structure or ground state is in some doubt; see the notes after the results.", "structure": {"cell": {"a": 5.83, "c": 12.343}, "sites": [["Pd", "2c", "1/3", "2/3", 0.25], ["Nb", "2a", 0, 0, 0], ["Nb", "4f", "1/3", "2/3", 0.5023], ["S", "12i", 0.0047, 0.3331, 0.6255]], "relaxed_in": "r²SCAN", "starting_structure": "a calculated one from the Open Quantum Materials Database"}, "values": {"log_moment_slope_with_log_volume": null, "hydrostatic_bulk_modulus_GPa": 78.5}, "ground_state": {"method": "r²SCAN", "program": "dft", "energy_above_hull_meV_per_atom": 5, "magnetic_order": "antiferromagnetic", "kind_of_order_is_decided_in_this_method": false}, "notes_on_the_results": {"notes": ["With 2% less and more volume (steps of 0.02 in ln V), and the shape and atoms relaxed, in the same magnetic order, the pressure changes by +1.69 and −1.45 GPa, which is a bulk modulus of 78.5 GPa. Each 1% of volume changes a by 0.22% and c by 0.57%.", "The moments are too weak for a slope, at 0.044 μB per atom. From the squeezed cell to the stretched one, the integral of the spin density's size is 0.000, 0.044 and 0.074 μB per atom.", "The remaining notes are on the crystal's structure and ground state.", "The magnetic order is undecided, since the lowest states are too close to rank with confidence. Only some starts reach its moments, and DFT often gives such a metal moments that the real one lacks, so this one's may not be real."]}, "run_times": {"this_property": ["r²SCAN relaxation in a fixed cell, 9 runs (40 atoms, 162 k-points, spin-polarised): from 3.0 min (2 steps) to 6.7 min (4 steps) on 16 vCPUs (Intel Xeon), summing to 45 min."]}}